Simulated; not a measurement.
{"formula": "CrO2F2", "space_group": "P2_1/c", "property": "a calculation that gave no result", "of": {"calculation": "the study of a defect", "settings": {"put": "vacancy", "on": "O", "light": true}}, "method": {"name": "the study of a defect, for the crystal as relaxed in r²SCAN+rVV10", "program": "VASP 6.6.1"}, "notes": ["The remaining notes are on the crystal's structure and ground state.", "In a chromate or an alkali metal's vanadate, the gap in r²SCAN+rVV10 can be too wide, as four were by 15 to 23% in our tests."], "caution": "The crystal's structure or ground state is in some doubt; see the notes after the results.", "structure": {"cell": {"a": 5.717, "b": 4.853, "c": 8.823, "beta": 93.06}, "sites": [["Cr", "4e", 0.1924, 0.0574, 0.3749], ["O", "4e", 0.305, 0.1755, 0.9409], ["O", "4e", 0.3969, 0.6126, 0.8134], ["F", "4e", 0.0457, 0.1759, 0.2056], ["F", "4e", 0.1527, 0.6398, 0.0474]], "relaxed_in": "r²SCAN+rVV10", "starting_structure": "a measured one from the Crystallography Open Database"}, "ground_state": {"method": "r²SCAN+rVV10", "program": "our DFT code", "energy_above_hull_meV_per_atom": 115, "magnetic_order": "none"}, "notes_on_the_results": {"notes": ["Its levels aren't settled, since at a charge of +2 and 0 a run didn't finish or didn't settle.", "The remaining notes are on the crystal's structure and ground state.", "Started from a learned potential's guess instead, DFT relaxes the crystal into another form, with space group P2_1/c and 13.88 Å³ per atom, which is 10 meV per atom lower, and which the energy above the hull doesn't count."]}, "run_times": {"this_calculation": ["Our DFT code, r²SCAN single point (20 atoms, 36 k-points): 11 s on 4 vCPUs (AMD EPYC).", "Our DFT code, r²SCAN single point (20 atoms, 168 k-points): 12 s on 16 vCPUs (AMD EPYC).", "Our DFT code, r²SCAN single point with band energies, 2 runs (20 atoms, 36 k-points): 7 s (bands at 45 k-points) and 11 s (bands at 104 k-points) on 16 vCPUs (AMD EPYC).", "Our DFT code, r²SCAN single point with band energies, 2 runs (20 atoms): 13 s (36 k-points, bands at 30 k-points) and 14 s (80 k-points, bands at 4 k-points) on 4 vCPUs (AMD EPYC).", "Our DFT code, HSE06 single point with band energies (20 atoms, 48 k-points, bands at 3 k-points): 1.8 min on 16 vCPUs (AMD EPYC).", "Our DFT code, r²SCAN DFPT Γ-point phonons, permittivity and Born charges with their ground state (20 atoms, 64 k-points, further k-points of its own for the field's response): 57 s on 16 vCPUs (AMD EPYC)."]}}